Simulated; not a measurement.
{"formula": "TiPd6Cu5", "space_group": "Cmmm", "property": "relaxed structure and formation energy", "method": {"name": "r²SCAN", "program": "dft", "known_error": "On alloys and other crystals with few anions or none in our tests, it missed measured formation enthalpies by 0.05 eV per atom and volumes by 1.5% on average. Its competing phases and elements may have used any of our builds. Put on one zero, their energies agreed within 0.13 meV per atom in nine of ten, but about one magnetic run in fifty ended in another state."}, "notes": ["A learned potential took the relaxation's first steps, and DFT finished it. No distortion of lower symmetry was looked for, except any that an order of spins or orbitals brings, so the crystal may be unstable against one.", "The hull is built from a list of measured and predicted phases of these elements, in the same method. Most of those were relaxed by a learned potential and then loosely by DFT, which in a few left the potential's cell as it was.", "In our tests the cohesive energies of 22 transition metals missed by 0.4 eV per atom on average, and a compound carries its elements' errors in proportion.", "The states at the Fermi level are averaged over about 0.1 eV.", "A label such as Pd1 counts that element's sites, in the structure's order.", "The formation energy is relative to ω-Ti (lower in r²SCAN than its usual form), fcc Pd (ferromagnetic in r²SCAN, unlike the real metal; the moments lower that metal by about 10 meV per Pd atom) and fcc Cu.", "Our list of phases has no other structure of this formula, so none was compared."], "structure": {"cell": {"a": 3.991, "b": 11.912, "c": 6.821}, "sites": [["Ti", "2a", 0, 0, 0], ["Pd", "4l", 0, 0.5, 0.246], ["Pd", "8n", 0, 0.1663, 0.2513], ["Cu", "2d", 0, 0, 0.5], ["Cu", "4i", 0, 0.3301, 0], ["Cu", "4j", 0, 0.3361, 0.5]], "relaxed_in": "r²SCAN", "before_relaxation": {"source": "a calculated one from the Open Quantum Materials Database", "space_group": "Cmmm", "cell": {"a": 3.999, "b": 11.926, "c": 6.982}, "sites": [["Ti", "2a", 0, 0, 0], ["Pd", "4l", 0, 0.5, 0.2439], ["Pd", "8n", 0, 0.166, 0.2506], ["Cu", "2d", 0, 0, 0.5], ["Cu", "4i", 0, 0.33, 0], ["Cu", "4j", 0, 0.3364, 0.5]]}}, "values": {"formation_energy_eV_per_atom": -0.299, "energy_above_hull_meV_per_atom": 0, "cohesive_energy_eV_per_atom": 4.36, "band_gap_eV": 0.0, "states_at_fermi_level_per_eV_per_atom": 0.34, "unenhanced_sommerfeld_coefficient_mJ_per_K2_per_mol_of_atoms": 0.79, "density_g_per_cm3": 10.29, "volume_Å3_per_atom": 13.51, "magnetic_order": "none", "dimensions_of_bonding": 3, "is_polar": false, "nearest_neighbours_Å": {"Pd–Cu": 2.6, "Ti–Pd": 2.61}, "neighbours": {"Ti": "8 Pd (4 at 2.61 and 4 at 2.62 Å) and 4 Cu at 2.84 Å [cuboctahedron]", "Pd1": "2 Ti at 2.61 Å, 6 Cu (2 at 2.61, 2 at 2.63 and 2 at 2.64 Å) and 4 Pd at 2.81 Å [cuboctahedron]", "Pd2": "7 Cu at 2.60 to 2.64 Å, 1 Ti at 2.62 Å and 4 Pd (2 at 2.81 and 2 at 2.82 Å) [cuboctahedron]", "Cu1": "8 Pd (4 at 2.61 and 4 at 2.64 Å) and 4 Cu at 2.79 Å [cuboctahedron]", "Cu2": "8 Pd (2 at 2.60 and 6 at 2.63 Å), 2 Cu at 2.76 Å and 2 Ti at 2.84 Å [cuboctahedron]", "Cu3": "8 Pd (2 at 2.61, 4 at 2.62 and 2 at 2.64 Å) and 4 Cu (2 at 2.79 and 2 at 2.86 Å) [cuboctahedron]"}, "shortest_distances_of_other_pairs_Å": {"Ti–Ti": 3.99}, "lowest_mixture_of_other_formulas": [{"formula": "Pd3Cu4", "space_group": "R-3", "share_of_atoms": 0.467, "formation_energy_eV_per_atom": -0.121, "structure_is_from": "Alexandria"}, {"formula": "TiPd3", "space_group": "P6_3/mmc", "share_of_atoms": 0.333, "formation_energy_eV_per_atom": -0.658, "structure_is_from": "the Materials Project"}, {"formula": "PdCu3", "space_group": "P4/mmm", "share_of_atoms": 0.2, "formation_energy_eV_per_atom": -0.102, "structure_is_from": "the Materials Project"}], "energy_above_that_mixture_meV_per_atom": -3}, "notes_on_the_results": {"notes": ["The relaxed crystal is itself among the listed phases, one from OQMD.", "No lower state came from starting with parallel or opposed spins."]}, "run_times": {"relaxation_and_ground_state": ["The learned potential PET-MAD, first guess at the structure, which DFT may not use (12 atoms): 12 s on 4 vCPUs (AMD EPYC).", "r²SCAN single point, 10 runs (12 atoms): from 15 s (225 k-points, light settings) to 37 s (225 k-points, spin-polarised, light settings) on 4 vCPUs (Intel Xeon), summing to 4.3 min.", "r²SCAN single point, 4 runs (24 atoms, spin-polarised, light settings): from 14 s (108 k-points) to 26 s (150 k-points) on 16 vCPUs (AMD EPYC), summing to 80 s.", "r²SCAN relaxation (12 atoms, 240 k-points, 6 steps): 10 s on 16 vCPUs (AMD EPYC).", "r²SCAN single point with band energies (12 atoms, 300 k-points, bands at 244 k-points): 12 s on 16 vCPUs (AMD EPYC).", "Together these used 45 vCPU-minutes."]}}